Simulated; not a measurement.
{"formula": "BaCaZn2Ge2", "space_group": "P-3m1", "property": "surface energy and work function", "of": {"face": "(1 0 -1 1)", "terminations": ["Ca, with Zn at 0.40 Å beneath it as cut", "Zn, with Ge at 1.12 Å beneath it as cut"]}, "method": {"name": "r²SCAN on a slab", "program": "dft", "known_error": "In our r²SCAN tests, work functions were 0.2 eV too low on average and up to 0.7 (37 faces of 16 crystals), and five elements' mean surface energies within 21% of measurement; compounds' are untested."}, "notes": ["The surface stress is rough: in our test on one face of a metal, it went from 0.8 to 1.9 N/m with the mesh and the thickness.", "The slab's two sides differ, so its energy and stress are their means, and any pair of numbers is in the order of the terminations.", "The slab is bare and stoichiometric. A learned potential (PET-OMat) chose its cut and starting positions, from which r²SCAN relaxed it, with its middle held. A reconstruction may have been missed, and no other thickness was tried."], "caution": "Some of these results are doubtful; see the notes after them.", "values": {"mean_surface_energy_J_per_m2": 0.89, "work_function_eV": [2.63, 3.62], "mean_tensile_surface_stress_averaged_over_directions_N_per_m": 1.2, "outer_atoms_move_out_from_slab_middle_A": [{"Ca": -0.31}, {"Zn": -0.61}]}, "structure": {"cell": {"a": 4.349, "c": 8.929}, "sites": [["Ba", "1a", 0, 0, 0], ["Ca", "1b", 0, 0, 0.5], ["Zn", "2d", "1/3", "2/3", 0.2829], ["Ge", "2d", "1/3", "2/3", 0.728]], "relaxed_in": "r²SCAN", "starting_structure": "a calculated one from the Open Quantum Materials Database", "slab": {"atoms": 30, "thickness_A": 17.4, "surface_cell": {"a": 4.35, "b": 9.93, "gamma": 77.4}}}, "ground_state": {"method": "r²SCAN", "program": "dft", "energy_above_hull_meV_per_atom": 0, "magnetic_order": "none"}, "notes_on_the_results": {"notes": ["Those differ slightly, which adds to the error of any difference between the runs, and can by itself fail a check.", "Relaxing forms new Zn–Ge bonds of 2.52 Å in place of severed ones.", "It moves Zn atoms by up to 1.5 Å, so the values are of a face that has rearranged, and may no longer end as it was cut.", "The cut breaks 9.5 Ba–Zn (3.56 Å), 7.1 Ca–Ge (3.23 Å), 7.1 Ca–Zn (3.17 Å), 4.7 Ba–Ge (3.49 Å) and 4.7 Zn–Ge (2.51 Å) bonds per nm², for the two new faces together.", "Another cut of this face gives 0.85 J/m²."]}, "run_times": {"this_property": ["The learned potential PET-OMat, first guess at the structure, which DFT may not use (6 atoms): 8 s on 4 vCPUs (AMD EPYC).", "The learned potential PET-OMat, screening and relaxations of candidate slabs, 3 runs (at most 112 atoms): from 41 s (1 face) to 3.1 min (12 faces) on 16 vCPUs (AMD EPYC), summing to 4.8 min.", "r²SCAN relaxation in a fixed cell, 4 runs (cell with vacuum): from 47 s (24 atoms, 45 k-points, 5 steps) to 3.1 min (60 atoms, 18 k-points, 7 steps) on 16 vCPUs (Intel Xeon), summing to 7.1 min.", "r²SCAN single point, 5 runs: from 39 s (12 atoms, 832 k-points) to 3.4 min (60 atoms, 39 k-points, cell with vacuum) on 16 vCPUs, summing to 7.1 min.", "r²SCAN single point, 2 runs (6 atoms): 2.4 min (1,482 k-points) and 2.7 min (1,495 k-points) on 4 vCPUs (Intel Xeon).", "r²SCAN single point (24 atoms, 104 k-points, cell with vacuum): 50 s on 16 vCPUs (AMD EPYC).", "Together these used 5.6 vCPU-hours.", "These runs were for 4 cuts of its faces together."]}}